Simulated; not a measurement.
{"formula": "Hf6RuRh5", "space_group": "Cmmm", "property": "Bader charges", "method": {"name": "r²SCAN, with Bader's analysis of the density", "program": "our DFT code", "known_error": "In our tests on over 100 crystals, our DFT code's and VASP's mean charges of an element differed by 0.01 e in the median, and by about 0.3 e at most, in perchlorates, where our DFT code's match a calculation with all the electrons."}, "notes": ["A Bader charge is not an oxidation state: in a salt it's usually smaller, and in an alloy it also counts how the atoms share the space.", "Our own script averages the atoms' charges, and gives any maximum of the density on a bond between two like atoms of a non-metal or metalloid to those atoms.", "Electrons between the atoms, as in an electride, count as an atom's unless the density has a maximum there.", "The values leave out spin–orbit coupling."], "structure": {"cell": {"a": 4.643, "b": 13.933, "c": 6.361}, "sites": [["Hf", "4k", 0, 0, 0.2495], ["Hf", "8n", 0, 0.3339, 0.2495], ["Ru", "2b", 0.5, 0, 0], ["Rh", "2c", 0.5, 0, 0.5], ["Rh", "4i", 0, 0.1646, 0], ["Rh", "4j", 0, 0.1672, 0.5]], "relaxed_in": "r²SCAN", "starting_structure": "a calculated one from the Alexandria database"}, "values": {"mean_charges_e": {"Hf": 1.6, "Ru": -1.61, "Rh": -1.6}, "mean_basin_volumes_Å3": {"Hf": 13.2, "Ru": 21.3, "Rh": 21.0}}, "ground_state": {"method": "r²SCAN", "program": "our DFT code", "energy_above_hull_meV_per_atom": 66, "magnetic_order": "none"}, "run_times": {"this_property": ["Our DFT code, r²SCAN single point with Bader charges (12 atoms, 432 k-points): 1.7 min on 4 vCPUs (Intel Xeon)."]}}